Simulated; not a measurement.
{"formula": "BaIn2HfF8", "space_group": "P2/m", "property": "orbital make-up of the electronic states", "method": {"name": "r²SCAN, with Löwdin's projections of the states", "program": "our DFT code", "known_error": "In our tests on 61 crystals, our DFT code and VASP agreed within 0.05 eV on a centre and 1 point on a share nine times in ten, but another choice of orbitals often changes a share by 10 to 60% of itself, and typically moves a centre by 0.1 eV, or by 0.3 for an early metal's d and 0.7 for a metal's p."}, "notes": ["Our DFT code projects the states on free atoms' orbitals, made orthogonal by Löwdin's method, and our own script averages over energy, so counts and shares are approximate.", "A shell's centre is the mean energy of the middle 80% of its filled states, over all its element's atoms, and its marks are the means around their 10% and 90% points. Its count includes its share of the bonds, so a formally empty shell has one too.", "What a shell has below the lowest energy that is counted, as in the 2s bands of N, O and F, is left out, so its count can be short.", "Energies are from the valence-band top, and states are counted down to −12 eV, or −17 for Ba 5p and In 5s. A shell may have gaps between its marks, so its centre is a mean and needn't be a level. Weight in a distant band can pull a mark far out, and the centre too.", "The shares of the highest filled and the lowest empty state are means over any states that are degenerate with them. Those within 0.3 eV can differ, since a flatter band nearby can outweigh that state.", "The rest of the states lies in shells that aren't named, such as most elements' outer s, or in no orbital, as between the atoms. Most metals' empty p shells aren't projected on, so their neighbours' counts and shares take in part of that weight.", "The empty d shell of Ba is projected on for the shares, and not for the counts.", "The d shell of Ba is wide enough to take in part of the neighbours' states, so its weight in the filled states can be too high.", "These states are calculated without spin–orbit coupling, which would split Ba 5p, Hf 5d and In 5p.", "The remaining notes are on the crystal's structure and ground state.", "The gap of a halide in r²SCAN is typically 25 to 35% too narrow, by our tests."], "structure": {"cell": {"a": 4.45, "b": 7.873, "c": 6.467, "beta": 93.54}, "sites": [["Ba", "1a", 0, 0, 0], ["In", "2l", 0.5, 0.2502, 0.5], ["Hf", "1b", 0, 0.5, 0], ["F", "2m", 0.4951, 0, 0.2463], ["F", "2n", 0.3817, 0.5, 0.1772], ["F", "4o", 0.1079, 0.3032, 0.8159]], "relaxed_in": "r²SCAN", "starting_structure": "a calculated one from the Alexandria database"}, "values": {"filled_shells": {"Ba 5p": {"electrons_per_atom": 5.9, "centre_eV": -11.63, "lower_mark_eV": -11.7, "upper_mark_eV": -10.7}, "In 5s": {"electrons_per_atom": 1.8, "centre_eV": -1.6, "lower_mark_eV": -5.3, "upper_mark_eV": -0.3}, "In 5p": {"electrons_per_atom": 0.4, "centre_eV": -4.18, "lower_mark_eV": -6.0, "upper_mark_eV": -0.9}, "Hf 5d": {"electrons_per_atom": 1.4, "centre_eV": -5.74, "lower_mark_eV": -6.3, "upper_mark_eV": -4.7}, "F 2p": {"electrons_per_atom": 5.6, "centre_eV": -4.43, "lower_mark_eV": -6.0, "upper_mark_eV": -3.4}}, "shares_within_0.3_eV_of_the_valence_band_top_percent": {"In 5s": 74, "F 2p": 22, "In 5p": 2, "Hf 5d": 1, "the rest": 1}, "shares_within_0.3_eV_of_the_conduction_band_bottom_percent": {"In 5p": 76, "Ba 5d": 8, "F 2p": 8, "Hf 5d": 1, "In 5s": 1, "the rest": 7}, "shares_of_the_highest_filled_state_percent": {"In 5s": 77, "F 2p": 21, "In 5p": 1, "the rest": 1}, "shares_of_the_lowest_empty_state_percent": {"In 5p": 74, "Ba 5d": 10, "F 2p": 7, "Hf 5d": 1, "the rest": 7}}, "ground_state": {"method": "r²SCAN", "program": "our DFT code", "energy_above_hull_meV_per_atom": 140, "magnetic_order": "none"}, "notes_on_the_results": {"notes": ["The highest energy at which Ba 5p holds most of the states is −11.52 eV, and the next band begins 5.10 eV above that."]}, "run_times": {"this_property": ["Our DFT code, r²SCAN single point with density of states, 2 runs (12 atoms, 96 k-points, 819-point k-mesh for the density of states): 23 to 26 s each on 16 vCPUs (AMD EPYC).", "Of these, the runs added for the analysis of the shells (methods run: r²SCAN) used 6.1 vCPU-minutes.", "Of these, the runs added for the analysis of the band edges (methods run: r²SCAN) used 6.9 vCPU-minutes.", "A calculation may also rest on runs that weren't added for it."]}}